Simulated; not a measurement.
{"material": "amorphous Ti₀.₆Zn₀.₄O₁.₆ on SiGe", "family": "amorphous insulators on silicon, germanium and other cubic channels", "design": {"channel": "SiGe", "host": "Ti", "guest": "Zn", "share": 0.4, "nitrogen": 0}, "what": "one periodic stack of amorphous Ti₀.₆Zn₀.₄O₁.₆ and SiGe(001), with two interfaces", "formula": "Ti30Zn20Ge44O96Si44", "method": "A stack is periodic, with two abrupt interfaces on SiGe(001), and has no native oxide, interlayer, hydrogen or fixed charge. The insulator has just enough extra anions to take the electrons of the faces' cut bonds. The channel is an unstrained, ordered cell of eight atoms, and not a random alloy. The insulator was melted and quenched between the faces by the learned potential PET-MAD, with every mass set to 25 u, under restraints that keep the channel whole, its back bonds free of anions, the anions apart and the film unpolarised. Then r²SCAN relaxed it for up to about eight steps at one k-point, with the channel's inner planes held, and lined up the two sides by the potentials at their atoms. The insulator's edges are medians over 6 cells of the glass alone, which PET-MAD quenched and r²SCAN relaxed. They are from PBE0 with 1/ε∞ of exact exchange, in one snapshot of PET-MAD's zero-point and 300 K vibrations. The channel's edges are HSE06's at r²SCAN's lattice, with the valence edge raised as spin–orbit coupling raises r²SCAN's. The code is our DFT code, but for the channel's lattice and spin–orbit shift and the glass's ε∞, which are VASP's.", "check_against_measurements": {"summary": "This method failed its check, against internal photoemission from one group on 12 channels and photoemission from seven groups on silicon. Between channels, a change in the insulator's conduction edge over the channel's valence edge was 0.68 eV off (root mean square), where 0.5 was allowed and predicting no change gives 0.70. A change of insulator was 0.69 eV off for electrons, against 0.64, and 0.87 for holes, against 0.92. Without silica, both were about twice as far off as predicting no change. Against internal photoemission, the conduction edges of insulators other than silica lay 0.5 eV too low on silicon, on average, and 0.5 eV too high on germanium. Barriers for holes were 0.7 eV too high on average, and Al₂O₃'s and HfO₂'s on silicon 0.9 to 2.3 eV too high. Nine of the alloy channels weren't compared, SiGe among them. The channel's gap, which the barrier for electrons subtracts, is unchecked, as are the density, the permittivity and the bonds.", "properties": {}}, "caveats": ["The potential feels no long-range field, and it sets where the ions near the interface end up, and so the interface's dipole. Melting eight pairs again in r²SCAN moved their mean barriers by up to 0.7 eV, and the standard errors leave that out.", "A stack has a gap if r²SCAN gives it over 0.3 eV at its one k-point. The others are averaged in, and the mean is unsound if they are the majority.", "By our own rule, a cell is partly crystallised if its cations' strongest Bragg peak is over half a perfect crystal's. Glassy ones have 0.15 to 0.4 of it, and some lie between.", "The hybrid's gaps of these glasses can miss those of real films by about 2 eV either way. Silica's is 9.9 eV against a measured 8.9 (Afanas'ev and Stesmans, 2000)."], "this_stack": {"electron_barrier_ev": 0.888, "hole_barrier_ev": 3.163, "r2scan_gap_at_one_k_point_ev": 0.812}, "mean_of_all_stacks": {"electron_barrier_ev": 0.916, "hole_barrier_ev": 3.134, "percent_with_a_gap": 100.0}, "partly_crystallised": false, "strongest_bragg_peak_of_the_cations": 0.195, "mean_atom_of_the_channel_faces": {"bonds_to_insulator_anions": 2.062, "bonds_to_insulator_cations": 0.062, "bonds_along_the_face": 0.0, "share_with_under_four_bonds": 0.0}, "largest_force_left_ev_angstrom": 0.091, "quench_ps": 15.0, "structure_from_learned_potential": {"lattice_angstrom": [[11.106, 0.0, 0.0], [0.0, 11.106, 0.0], [0.0, 0.0, 31.232]], "sites_fractional": [["Si", 0.9731, 0.9725, 0.4468], ["Ge", 0.2607, 0.278, 0.4365], ["Si", 0.9856, 0.4842, 0.4448], ["Ge", 0.2876, 0.7652, 0.453], ["Si", 0.4861, 0.993, 0.4462], ["Ge", 0.7755, 0.2655, 0.4414], ["Si", 0.4784, 0.4695, 0.4505], ["Ge", 0.7478, 0.7824, 0.4446], ["Si", 0.1164, 0.3872, 0.3955], ["Ge", 0.3782, 0.1244, 0.3999], ["Si", 0.1218, 0.8662, 0.4068], ["Ge", 0.39, 0.6235, 0.404], ["Si", 0.6194, 0.3748, 0.4029], ["Ge", 0.8884, 0.1199, 0.3989], ["Si", 0.6156, 0.8886, 0.3976], ["Ge", 0.8716, 0.6282, 0.4045], ["Si", 0.0054, 0.25, 0.3543], ["Ge", 0.2423, 0.9972, 0.3585], ["Si", 0.0027, 0.7463, 0.3586], ["Ge", 0.2522, 0.5103, 0.3561], ["Si", 0.504, 0.2489, 0.3564], ["Ge", 0.7486, 0.0057, 0.3549], ["Si", 0.5051, 0.7499, 0.3561], ["Ge", 0.7447, 0.5031, 0.358], ["Si", 0.1223, 0.125, 0.3112], ["Ge", 0.3778, 0.375, 0.3112], ["Si", 0.1223, 0.625, 0.3112], ["Ge", 0.3778, 0.875, 0.3112], ["Si", 0.6223, 0.125, 0.3112], ["Ge", 0.8778, 0.375, 0.3112], ["Si", 0.6223, 0.625, 0.3112], ["Ge", 0.8778, 0.875, 0.3112], ["Si", 0.0027, 0.0, 0.2667], ["Ge", 0.2472, 0.25, 0.2667], ["Si", 0.0027, 0.5, 0.2667], ["Ge", 0.2472, 0.75, 0.2667], ["Si", 0.5027, 0.0, 0.2667], ["Ge", 0.7472, 0.25, 0.2667], ["Si", 0.5027, 0.5, 0.2667], ["Ge", 0.7472, 0.75, 0.2667], ["Si", 0.1223, 0.375, 0.2222], ["Ge", 0.3778, 0.125, 0.2222], ["Si", 0.1223, 0.875, 0.2222], ["Ge", 0.3778, 0.625, 0.2222], ["Si", 0.6223, 0.375, 0.2222], ["Ge", 0.8778, 0.125, 0.2222], ["Si", 0.6223, 0.875, 0.2222], ["Ge", 0.8778, 0.625, 0.2222], ["Si", 0.0027, 0.25, 0.1778], ["Ge", 0.2472, 0.0, 0.1778], ["Si", 0.0027, 0.75, 0.1778], ["Ge", 0.2472, 0.5, 0.1778], ["Si", 0.5027, 0.25, 0.1778], ["Ge", 0.7472, 0.0, 0.1778], ["Si", 0.5027, 0.75, 0.1778], ["Ge", 0.7472, 0.5, 0.1778], ["Si", 0.1223, 0.125, 0.1334], ["Ge", 0.3778, 0.375, 0.1334], ["Si", 0.1223, 0.625, 0.1334], ["Ge", 0.3778, 0.875, 0.1334], ["Si", 0.6223, 0.125, 0.1334], ["Ge", 0.8778, 0.375, 0.1334], ["Si", 0.6223, 0.625, 0.1334], ["Ge", 0.8778, 0.875, 0.1334], ["Si", 0.0056, 1.0, 0.0875], ["Ge", 0.2484, 0.2467, 0.0885], ["Si", 0.003, 0.5048, 0.0885], ["Ge", 0.2472, 0.7507, 0.0885], ["Si", 0.5027, 0.0051, 0.0877], ["Ge", 0.7462, 0.2467, 0.0872], ["Si", 0.5046, 0.5038, 0.0883], ["Ge", 0.7474, 0.7463, 0.0881], ["Si", 0.1234, 0.3772, 0.0466], ["Ge", 0.3799, 0.131, 0.0412], ["Si", 0.1111, 0.8605, 0.0439], ["Ge", 0.3921, 0.6396, 0.0436], ["Si", 0.6147, 0.3711, 0.0441], ["Ge", 0.8851, 0.1321, 0.0414], ["Si", 0.6241, 0.8759, 0.0451], ["Ge", 0.8773, 0.6228, 0.0414], ["Si", 0.9907, 0.2802, 0.9987], ["Ge", 0.2545, 0.9828, 0.0034], ["Si", 0.9417, 0.7537, 0.9855], ["Ge", 0.2726, 0.4895, 0.0069], ["Si", 0.4781, 0.2787, 0.9948], ["Ge", 0.7711, 0.977, 0.0004], ["Si", 0.4882, 0.7867, 0.9957], ["Ge", 0.7635, 0.4699, 0.0], ["O", 0.5181, 0.1254, 0.6617], ["Zn", 0.8266, 0.6435, 0.6806], ["Ti", 0.4218, 0.9379, 0.7546], ["O", 0.9882, 0.945, 0.631], ["Ti", 0.9998, 0.7798, 0.5961], ["O", 0.4125, 0.1806, 0.7298], ["O", 0.0835, 0.6053, 0.8827], ["O", 0.6777, 0.08, 0.8666], ["O", 0.0523, 0.1573, 0.78], ["O", 0.4637, 0.506, 0.6034], ["O", 0.6699, 0.4662, 0.8263], ["O", 0.4981, 0.2556, 0.8514], ["O", 0.3249, 0.5607, 0.8844], ["Zn", 0.8694, 0.3794, 0.7473], ["Ti", 0.0002, 0.5363, 0.8357], ["O", 0.1973, 0.1079, 0.5557], ["Zn", 0.7232, 0.8622, 0.7501], ["O", 0.6623, 0.6132, 0.6539], ["Zn", 0.5035, 0.6924, 0.5122], ["O", 0.3703, 0.3762, 0.461], ["O", 0.2843, 0.2855, 0.6596], ["O", 0.2118, 0.5437, 0.9574], ["Ti", 0.4342, 0.6257, 0.7386], ["O", 0.0674, 0.1667, 0.6379], ["O", 0.5248, 0.5167, 0.4977], ["O", 0.963, 0.1098, 0.568], ["O", 0.2289, 0.7382, 0.8193], ["O", 0.3047, 0.7864, 0.907], ["Ti", 0.5773, 0.1741, 0.8974], ["O", 0.6627, 0.7625, 0.4925], ["Ti", 0.731, 0.4804, 0.8913], ["O", 0.2755, 0.0271, 0.6303], ["O", 0.958, 0.7223, 0.6496], ["O", 0.2153, 0.035, 0.9515], ["O", 0.9366, 0.0248, 0.7192], ["O", 0.4096, 0.7801, 0.7554], ["O", 0.9726, 0.4003, 0.7954], ["Ti", 0.1331, 0.0308, 0.6029], ["Zn", 0.3533, 0.3425, 0.7542], ["Ti", 0.3351, 0.1763, 0.8564], ["O", 0.5529, 0.2243, 0.9552], ["Ti", 0.2882, 0.5874, 0.8254], ["O", 0.6466, 0.3503, 0.6676], ["Zn", 0.3962, 0.4194, 0.6505], ["O", 0.3666, 0.9605, 0.6987], ["O", 0.5143, 0.9873, 0.8031], ["Zn", 0.4572, 0.709, 0.8916], ["O", 0.7066, 0.4977, 0.9484], ["O", 0.1644, 0.4745, 0.8215], ["O", 0.0773, 0.8431, 0.8769], ["O", 0.8404, 0.7332, 0.9466], ["O", 0.7052, 0.9427, 0.9493], ["Ti", 0.1804, 0.6756, 0.9184], ["Ti", 0.604, 0.9761, 0.6681], ["Zn", 0.5178, 0.4267, 0.5516], ["O", 0.4419, 0.0773, 0.8947], ["O", 0.8869, 0.4678, 0.8756], ["O", 0.8836, 0.385, 0.463], ["O", 0.8441, 0.7859, 0.718], ["O", 0.6793, 0.7775, 0.8041], ["O", 0.5898, 0.5899, 0.7525], ["Ti", 0.1041, 0.1466, 0.9095], ["Ti", 0.1189, 0.2839, 0.6791], ["O", 0.1819, 0.1219, 0.7073], ["O", 0.5518, 0.7344, 0.9524], ["O", 0.9799, 0.0359, 0.914], ["Zn", 0.2398, 0.7308, 0.5612], ["Ti", 0.9572, 0.8723, 0.6872], ["O", 0.7865, 0.4988, 0.7156], ["O", 0.0591, 0.539, 0.4838], ["O", 0.0496, 0.3861, 0.639], ["O", 0.3225, 0.7093, 0.5068], ["Zn", 0.8906, 0.8235, 0.8166], ["O", 0.4439, 0.6163, 0.6817], ["O", 0.3902, 0.8893, 0.4594], ["O", 0.5766, 0.8524, 0.8793], ["O", 0.4649, 0.6477, 0.8291], ["O", 0.5765, 0.7127, 0.5693], ["O", 0.7541, 0.2226, 0.4956], ["O", 0.9345, 0.659, 0.8115], ["Zn", 0.3333, 0.9542, 0.9151], ["Zn", 0.6913, 0.3044, 0.6109], ["Zn", 0.8864, 0.1027, 0.7864], ["O", 0.3839, 0.8864, 0.9842], ["Zn", 0.6983, 0.8332, 0.5488], ["O", 0.8651, 0.8845, 0.4627], ["O", 0.28, 0.2577, 0.8077], ["Ti", 0.6191, 0.6304, 0.8172], ["O", 0.5495, 0.0574, 0.4848], ["Zn", 0.8423, 0.3409, 0.5263], ["O", 0.7028, 0.309, 0.8855], ["Zn", 0.8807, 0.2876, 0.8587], ["O", 0.4715, 0.4007, 0.7072], ["O", 0.7058, 0.0122, 0.5654], ["O", 0.264, 0.2582, 0.8986], ["O", 0.0664, 0.2372, 0.9578], ["O", 0.1024, 0.8744, 0.7117], ["Ti", 0.5657, 0.2437, 0.708], ["O", 0.0407, 0.9211, 0.7976], ["O", 0.3501, 0.7303, 0.6097], ["O", 0.7889, 0.9671, 0.7973], ["O", 0.5861, 0.2974, 0.7659], ["O", 0.5383, 0.8524, 0.6405], ["Ti", 0.6436, 0.3046, 0.8183], ["O", 0.7958, 0.2457, 0.8046], ["Ti", 0.1166, 0.0132, 0.7464], ["O", 0.2227, 0.0421, 0.8622], ["O", 0.0339, 0.3254, 0.5471], ["O", 0.8225, 0.8563, 0.8771], ["Ti", 0.8518, 0.1411, 0.6869], ["O", 0.8632, 0.8421, 0.5723], ["Zn", 0.0612, 0.4993, 0.5425], ["O", 0.7136, 0.1573, 0.7146], ["Ti", 0.6295, 0.5041, 0.6959], ["O", 0.0772, 0.6469, 0.5706], ["Ti", 0.337, 0.1232, 0.6805], ["O", 0.1778, 0.2386, 0.4819], ["O", 0.7691, 0.9783, 0.6547], ["Ti", 0.6433, 0.9439, 0.8342], ["O", 0.6714, 0.637, 0.8786], ["O", 0.8824, 0.3688, 0.9844], ["Ti", 0.9681, 0.282, 0.6032], ["Ti", 0.1196, 0.3097, 0.7904], ["O", 0.2593, 0.973, 0.7782], ["O", 0.3744, 0.3786, 0.9782], ["Ti", 0.9566, 0.8772, 0.9125], ["O", 0.1654, 0.3484, 0.7361], ["O", 0.1389, 0.8709, 0.58], ["Ti", 0.506, 0.6702, 0.6196], ["O", 0.8285, 0.1826, 0.6275], ["O", 0.8355, 0.3805, 0.5845], ["Zn", 0.288, 0.4187, 0.9162], ["Zn", 0.3539, 0.8724, 0.6435], ["Ti", 0.1719, 0.8944, 0.8293], ["O", 0.3429, 0.5215, 0.7716], ["O", 0.5841, 0.2773, 0.5647], ["Ti", 0.6963, 0.8005, 0.9177], ["O", 0.0632, 0.7571, 0.9546], ["O", 0.0394, 0.2348, 0.8674], ["O", 0.0289, 0.0441, 0.4865], ["O", 0.9169, 0.9012, 0.9899], ["Zn", 0.6255, 0.1404, 0.5296], ["Ti", 0.0866, 0.1663, 0.5213], ["O", 0.5871, 0.9354, 0.7242], ["O", 0.9424, 0.2686, 0.7054], ["Ti", 0.8423, 0.0155, 0.5966]]}, "structure_after_r2scan": {"lattice_angstrom": [[11.106, 0.0, 0.0], [0.0, 11.106, 0.0], [0.0, 0.0, 31.232]], "sites_fractional": [["Si", 0.9727, 0.9689, 0.4454], ["Ge", 0.2593, 0.2754, 0.4362], ["Si", 0.984, 0.4813, 0.444], ["Ge", 0.2891, 0.7649, 0.4502], ["Si", 0.4868, 0.9894, 0.444], ["Ge", 0.7745, 0.262, 0.4407], ["Si", 0.4787, 0.4652, 0.4487], ["Ge", 0.7487, 0.7794, 0.4426], ["Si", 0.1159, 0.3831, 0.3958], ["Ge", 0.3765, 0.124, 0.3999], ["Si", 0.122, 0.8638, 0.4062], ["Ge", 0.3902, 0.6212, 0.4032], ["Si", 0.62, 0.3705, 0.4023], ["Ge", 0.8879, 0.1185, 0.3987], ["Si", 0.6165, 0.8849, 0.3967], ["Ge", 0.8714, 0.6263, 0.4041], ["Si", 0.0042, 0.2487, 0.3538], ["Ge", 0.242, 0.9958, 0.3579], ["Si", 0.002, 0.7456, 0.3579], ["Ge", 0.2507, 0.5071, 0.3557], ["Si", 0.5021, 0.2475, 0.3557], ["Ge", 0.7481, 0.0042, 0.3543], ["Si", 0.5043, 0.7487, 0.3552], ["Ge", 0.7443, 0.5008, 0.3574], ["Si", 0.1223, 0.125, 0.3112], ["Ge", 0.3778, 0.375, 0.3112], ["Si", 0.1223, 0.625, 0.3112], ["Ge", 0.3778, 0.875, 0.3112], ["Si", 0.6223, 0.125, 0.3112], ["Ge", 0.8778, 0.375, 0.3112], ["Si", 0.6223, 0.625, 0.3112], ["Ge", 0.8778, 0.875, 0.3112], ["Si", 0.0027, 0.0, 0.2667], ["Ge", 0.2472, 0.25, 0.2667], ["Si", 0.0027, 0.5, 0.2667], ["Ge", 0.2472, 0.75, 0.2667], ["Si", 0.5027, 0.0, 0.2667], ["Ge", 0.7472, 0.25, 0.2667], ["Si", 0.5027, 0.5, 0.2667], ["Ge", 0.7472, 0.75, 0.2667], ["Si", 0.1223, 0.375, 0.2222], ["Ge", 0.3778, 0.125, 0.2222], ["Si", 0.1223, 0.875, 0.2222], ["Ge", 0.3778, 0.625, 0.2222], ["Si", 0.6223, 0.375, 0.2222], ["Ge", 0.8778, 0.125, 0.2222], ["Si", 0.6223, 0.875, 0.2222], ["Ge", 0.8778, 0.625, 0.2222], ["Si", 0.0027, 0.25, 0.1778], ["Ge", 0.2472, 0.0, 0.1778], ["Si", 0.0027, 0.75, 0.1778], ["Ge", 0.2472, 0.5, 0.1778], ["Si", 0.5027, 0.25, 0.1778], ["Ge", 0.7472, 0.0, 0.1778], ["Si", 0.5027, 0.75, 0.1778], ["Ge", 0.7472, 0.5, 0.1778], ["Si", 0.1223, 0.125, 0.1334], ["Ge", 0.3778, 0.375, 0.1334], ["Si", 0.1223, 0.625, 0.1334], ["Ge", 0.3778, 0.875, 0.1334], ["Si", 0.6223, 0.125, 0.1334], ["Ge", 0.8778, 0.375, 0.1334], ["Si", 0.6223, 0.625, 0.1334], ["Ge", 0.8778, 0.875, 0.1334], ["Si", 0.0055, 0.9987, 0.088], ["Ge", 0.248, 0.2471, 0.0887], ["Si", 0.0027, 0.5036, 0.0881], ["Ge", 0.249, 0.7474, 0.0887], ["Si", 0.4997, 0.0071, 0.0892], ["Ge", 0.745, 0.2484, 0.0883], ["Si", 0.5061, 0.5006, 0.0883], ["Ge", 0.7483, 0.7447, 0.0887], ["Si", 0.1231, 0.3749, 0.0455], ["Ge", 0.3756, 0.1266, 0.041], ["Si", 0.1113, 0.8566, 0.0443], ["Ge", 0.3904, 0.632, 0.0434], ["Si", 0.6142, 0.367, 0.0429], ["Ge", 0.8833, 0.1328, 0.0437], ["Si", 0.6205, 0.8774, 0.0487], ["Ge", 0.8746, 0.6191, 0.0406], ["Si", 0.9891, 0.2732, 0.9996], ["Ge", 0.2552, 0.9741, 0.0033], ["Si", 0.9542, 0.7655, 0.9933], ["Ge", 0.2729, 0.4835, 0.0049], ["Si", 0.4771, 0.2691, 0.995], ["Ge", 0.765, 0.9808, 0.0047], ["Si", 0.4905, 0.7826, 0.0005], ["Ge", 0.7653, 0.4636, 0.9999], ["O", 0.5137, 0.1057, 0.6618], ["Zn", 0.8213, 0.6326, 0.6752], ["Ti", 0.419, 0.9018, 0.7535], ["O", 0.988, 0.9306, 0.6293], ["Ti", 0.0, 0.7665, 0.5936], ["O", 0.4077, 0.1734, 0.7282], ["O", 0.0891, 0.575, 0.8841], ["O", 0.6688, 0.0492, 0.8677], ["O", 0.0459, 0.128, 0.7798], ["O", 0.4603, 0.4934, 0.5999], ["O", 0.6795, 0.4365, 0.8194], ["O", 0.494, 0.224, 0.8492], ["O", 0.3443, 0.52, 0.876], ["Zn", 0.8886, 0.3776, 0.7431], ["Ti", 0.9989, 0.5096, 0.8378], ["O", 0.1993, 0.0973, 0.5556], ["Zn", 0.7181, 0.8312, 0.7507], ["O", 0.6528, 0.5942, 0.6525], ["Zn", 0.5035, 0.6852, 0.5092], ["O", 0.3692, 0.3744, 0.4599], ["O", 0.2798, 0.2747, 0.6607], ["O", 0.2197, 0.5359, 0.9539], ["Ti", 0.4267, 0.5913, 0.734], ["O", 0.0677, 0.152, 0.6373], ["O", 0.5272, 0.5089, 0.4962], ["O", 0.9652, 0.0981, 0.5674], ["O", 0.2279, 0.7111, 0.8188], ["O", 0.3171, 0.7529, 0.906], ["Ti", 0.5709, 0.1492, 0.8976], ["O", 0.6631, 0.7529, 0.4904], ["Ti", 0.7181, 0.4558, 0.8912], ["O", 0.2736, 0.0112, 0.6302], ["O", 0.9559, 0.7085, 0.6467], ["O", 0.2154, 0.0152, 0.9499], ["O", 0.9327, 0.0052, 0.7176], ["O", 0.3943, 0.7475, 0.7479], ["O", 0.9622, 0.371, 0.7973], ["Ti", 0.1323, 0.0174, 0.6012], ["Zn", 0.3401, 0.3156, 0.7545], ["Ti", 0.3294, 0.1498, 0.857], ["O", 0.5448, 0.2086, 0.9549], ["Ti", 0.2875, 0.5573, 0.8222], ["O", 0.667, 0.3226, 0.6686], ["Zn", 0.3868, 0.4182, 0.6507], ["O", 0.3648, 0.9461, 0.6992], ["O", 0.5096, 0.9402, 0.804], ["Zn", 0.4643, 0.6705, 0.8851], ["O", 0.7101, 0.4902, 0.9475], ["O", 0.1585, 0.4468, 0.82], ["O", 0.0874, 0.8093, 0.8784], ["O", 0.8474, 0.748, 0.951], ["O", 0.7029, 0.9526, 0.9512], ["Ti", 0.1716, 0.6717, 0.9175], ["Ti", 0.6025, 0.9582, 0.6693], ["Zn", 0.519, 0.4142, 0.5487], ["O", 0.4366, 0.0527, 0.8956], ["O", 0.8779, 0.4458, 0.8755], ["O", 0.8813, 0.3827, 0.4625], ["O", 0.8392, 0.7694, 0.715], ["O", 0.6859, 0.7397, 0.8048], ["O", 0.5887, 0.5662, 0.746], ["Ti", 0.1034, 0.1269, 0.9119], ["Ti", 0.1147, 0.2667, 0.6787], ["O", 0.1799, 0.1016, 0.7075], ["O", 0.5728, 0.7333, 0.9608], ["O", 0.9827, 0.0097, 0.9138], ["Zn", 0.2392, 0.7246, 0.5573], ["Ti", 0.9547, 0.8556, 0.6853], ["O", 0.799, 0.4891, 0.7118], ["O", 0.0563, 0.5339, 0.4837], ["O", 0.0443, 0.3705, 0.6399], ["O", 0.3229, 0.7038, 0.5037], ["Zn", 0.8855, 0.7945, 0.8163], ["O", 0.412, 0.5921, 0.677], ["O", 0.3881, 0.8897, 0.4588], ["O", 0.5812, 0.8214, 0.8819], ["O", 0.4578, 0.6236, 0.8161], ["O", 0.5742, 0.7029, 0.5673], ["O", 0.7541, 0.2183, 0.4948], ["O", 0.9402, 0.6333, 0.8125], ["Zn", 0.3367, 0.9232, 0.9166], ["Zn", 0.6909, 0.2864, 0.6097], ["Zn", 0.8817, 0.0734, 0.7874], ["O", 0.3843, 0.8753, 0.9837], ["Zn", 0.6988, 0.8224, 0.5462], ["O", 0.8632, 0.8827, 0.4616], ["O", 0.2714, 0.2305, 0.8081], ["Ti", 0.6133, 0.5945, 0.8111], ["O", 0.5533, 0.0498, 0.4828], ["Zn", 0.8446, 0.3367, 0.5247], ["O", 0.6879, 0.2898, 0.8859], ["Zn", 0.8807, 0.2681, 0.8595], ["O", 0.4852, 0.386, 0.7027], ["O", 0.7082, 0.0003, 0.5627], ["O", 0.2609, 0.2359, 0.8992], ["O", 0.06, 0.2156, 0.9593], ["O", 0.0989, 0.8547, 0.7105], ["Ti", 0.5651, 0.2257, 0.7069], ["O", 0.0383, 0.8929, 0.798], ["O", 0.3473, 0.7219, 0.6063], ["O", 0.7834, 0.937, 0.7972], ["O", 0.5926, 0.2701, 0.7636], ["O", 0.5353, 0.8366, 0.6409], ["Ti", 0.6428, 0.2765, 0.8176], ["O", 0.7889, 0.2043, 0.8115], ["Ti", 0.1143, 0.9909, 0.7462], ["O", 0.2235, 0.0144, 0.8611], ["O", 0.0357, 0.3144, 0.5475], ["O", 0.8217, 0.8334, 0.8772], ["Ti", 0.8447, 0.121, 0.6864], ["O", 0.863, 0.8279, 0.5701], ["Zn", 0.0642, 0.487, 0.5413], ["O", 0.7041, 0.1203, 0.7128], ["Ti", 0.6415, 0.4788, 0.6934], ["O", 0.0799, 0.6348, 0.5693], ["Ti", 0.3327, 0.1078, 0.6797], ["O", 0.1821, 0.2334, 0.483], ["O", 0.7656, 0.9596, 0.6519], ["Ti", 0.6423, 0.9118, 0.8357], ["O", 0.6244, 0.5875, 0.8752], ["O", 0.8842, 0.363, 0.9833], ["Ti", 0.9662, 0.2667, 0.6025], ["Ti", 0.1112, 0.2819, 0.7923], ["O", 0.2556, 0.9447, 0.7771], ["O", 0.3739, 0.3692, 0.9777], ["Ti", 0.9575, 0.8525, 0.9106], ["O", 0.1519, 0.3237, 0.7375], ["O", 0.1367, 0.8609, 0.5768], ["Ti", 0.4996, 0.6553, 0.616], ["O", 0.8294, 0.1641, 0.6263], ["O", 0.8347, 0.3648, 0.5839], ["Zn", 0.2881, 0.4007, 0.9151], ["Zn", 0.3529, 0.8569, 0.6439], ["Ti", 0.1731, 0.8669, 0.8277], ["O", 0.3341, 0.4871, 0.7666], ["O", 0.5833, 0.2653, 0.5639], ["Ti", 0.6956, 0.8059, 0.9266], ["O", 0.0641, 0.7542, 0.956], ["O", 0.0396, 0.2122, 0.8678], ["O", 0.0304, 0.0374, 0.4858], ["O", 0.909, 0.906, 0.9997], ["Zn", 0.6266, 0.1315, 0.5277], ["Ti", 0.0893, 0.1573, 0.5207], ["O", 0.5824, 0.9036, 0.7241], ["O", 0.9347, 0.2484, 0.7047], ["Ti", 0.8415, 0.0013, 0.5951]]}, "definitions": "The barrier for holes is the channel's valence edge less the insulator's, and that for electrons is the insulator's conduction edge less the channel's. By our own rule, the glass's valence edge passes over one filled level for every 20 anions, which in oxides usually puts it 0.2 to 0.7 eV under the highest, and with nitrogen can put it further. Its conduction edge passes over up to as many empty levels that are spread over fewer than ten atoms.", "run_times": ["r²SCAN and HSE06 on the channel's crystal in our DFT code (8 atoms): 40 s on 16 vCPUs (AMD EPYC).", "melt, quench and vibrations of the glass with PET-MAD, 6 runs (117 atoms): 964 to 1,126 s each on 4 vCPUs (Intel Xeon).", "r²SCAN relaxation of the glass in our DFT code, 6 runs (117 atoms): 205 to 996 s each on 16 vCPUs (AMD EPYC, Intel Xeon).", "levels of the glass in our DFT code, once with HSE06 and twice with dielectric-dependent PBE0, 6 runs (117 atoms): 366 to 647 s each on 16 vCPUs (AMD EPYC, Intel Xeon).", "melt and quench of the insulator on the channel with PET-MAD, 10 runs (234 atoms): 597 to 1,031 s each on 16 vCPUs (AMD EPYC, Intel Xeon).", "r²SCAN relaxation of the stack in our DFT code, 10 runs (234 atoms): 188 to 335 s each on 16 vCPUs (AMD EPYC)."]}